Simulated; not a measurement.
{"subject": "A step of wet etching: the Y–O bond of Y(OH)₂(H₂O)–OY(OH)₂(H₂O), attacked in water by water, with 3 further water molecules", "context": "The cluster is a free molecule that stands for one site of Y₂O₃, with no lattice to hold it. A metal starts with at most four neighbours here, fewer than it has in many solids, and so may react far more easily than its film. Its levels include its uptake of water, which is taken to be fast, so they aren't like for like with a nonmetal's. It can take up only the case's own few waters, which it shares with any second metal, so it may still have too few. The etchant is met in rinses and every aqueous bath. Clusters and etchants are crossed systematically, so this needn't be a workable etch, and one step's rate isn't a film's etch rate.", "cluster_smiles": "[OH][Y]([OH])(<-[OH2])[O:2][Y:1]([OH])([OH])<-[OH2]", "etchant_smiles": "[OH2:3]", "numbered_atoms": "1 is the centre, 2 leaves it, and 3 or an atom like it attacks. Protons on N, O, S and halogens are free to move, so the names are of the starting forms.", "total_charge": 0, "method": {"search": "A learned potential (OrbMol-v2), with a correction for the solvent that we fitted to DFT, searched at random for the complexes, intermediates and saddles, with protons passing directly or by way of the other molecules. It kept only paths on which the named etchant breaks the named bond, though a water may bind the centre too, and which leave the cluster's other bonds whole. So an attack by another of the molecules, on another bond or on a capping group may be faster. It also left out structures with a further bridge to a metal, which can be much lower. Most of that search ran on a quicker network that we taught to copy the potential, which then refined the lowest. A second search tried more of the waters on each metal, and other ways of sharing them and their protons, at the minima and saddles of the likelier paths, and a third did so again at those that then seemed to decide the barrier. DFT converged those that seemed clearly lower, and ωB97M-V chose among them. B3LYP-D4 binds each of a metal's ligands about 10 kJ/mol more weakly than ωB97M-V. That, and its liking for H₃O⁺, were then allowed for in choosing those forms, the paths and the side wells. All structures are closed shells, so no path by way of radicals, or of the solid's own electrons and holes, was searched.", "structures_and_vibrations": "B3LYP-D4 in PySCF, in a C-PCM continuum of water with SMD's radii (but at least 2 Å for metals), then converged the lowest candidates, followed each saddle downhill to both its ends by relaxations in short steps, and gave the vibrations, by differences of its forces. Its basis is def2-SVP on H to F, and def2-TZVP on heavier atoms without the main groups' f functions, with diffuse functions on N, chalcogens and halogens. Every structure, vibration and energy here is from DFT or beyond. ", "energies": "Final energies are single points by PySCF, in the def2-TZVPD basis with density fitting, in SMD's continuum of water at 25 °C, with SMD18's radii for Br and I and at least 2 Å for each metal. Elements past Kr have def2's scalar-relativistic core potentials, and there is no other relativity, no spin–orbit coupling and no counterpoise correction. The second continuum is C-PCM, with 1.2 times the van der Waals radii (1.32 Å for H, and at least 2.4 Å for metals) and no surface tensions. The values in a vacuum are on the same structures. There most ions with two or more negative charges don't bind their last electrons, which only the basis holds in. CCSD(T) is a composite estimate of its basis limit in a vacuum, with ωB97M-V's solvation energy added: Hartree–Fock in quadruple zeta, MP2's correlation extrapolated from triple and quadruple zeta (both by PySCF), and Psi4's DLPNO-CCSD(T) less its local MP2 in triple zeta, with its normal cut-offs, but for a tight one on pairs and looser ones on triples. The bases are jun-cc-pV(n+d)Z for H, B to F and Al to Cl, cc-pwCVnZ for the d block, and aug-cc-pwCVnZ less its highest diffuse shell for the heavier p block, with core potentials from Cu on. The d block's outer cores and the heavier p block's d shells are correlated, and other cores are frozen. On 14 small reactions of ours, the local approximation was 0.014 eV (0.6% of their mean size) from canonical CCSD(T) on average, and at most 0.04 eV (3%), and bound every complex a little too weakly.", "charges_and_bond_orders": "Charges, Wiberg's bond orders (both in intrinsic atomic orbitals) and frontier levels are ωB97M-V's in SMD. Atoms are numbered by their lines in that point's own structure, and angles are in degrees.", "free_energies": "A free energy adds to each method's energy the zero-point and thermal terms of a rigid rotor and harmonic oscillator, with Grimme's free-rotor entropy for soft modes, at 1 mol/L. Each state is the lowest arrangement that was found for it, with no symmetry number or entropy of conformers, so values are for one bond. Changes of conformer and of hydrogen bonds, the moves of protons away from an intermediate's centre or within the reactants' and products' complexes, and a metal's uptake of water are all taken to be fast.", "barriers_and_rates": "The barrier is the largest rise in free energy along the path, from the separate reactants, their complex, or any intermediate that is reached before that rise's top. B3LYP-D4, with estimated thermal terms, judges which minima off the path are so reached. But where such a minimum seemed deep enough to raise the barrier, and its way in lay within about 30 kJ/mol of that top, ωB97M-V at 25 °C settles it for all methods. Every method's barrier is along the path that is lowest by ωB97M-V, which needn't be its own lowest. Rates are Eyring's, with no tunnelling or recrossing. The continuum is that of pure water at 25 °C at every temperature, which is a rough stand-in for a hot or concentrated bath, and its own entropy is counted in the energy. Bringing molecules together costs a gas's entropy here, so a barrier from the separate reactants probably grows too fast with temperature, by roughly 15 kJ/mol in 100 K, and these rates give no reliable activation energy."}, "known_errors": "These calculations missed their check against measurements, in every method. On 31 measured rates of molecules in water, ωB97M-V's barriers are 13 kJ/mol (17%) off on average, which is over a hundredfold in rate. It orders 49 of 53 clearly different pairs of molecules' rates rightly, but its differences are about as far off as the measured ones are large. Against 19 etch rates of Si, Ge and their compounds, each taken as one site's barrier, it's 27 kJ/mol (30%) off, and orders only 16 of 21 clear pairs rightly, so it doesn't predict selectivities. Its 22 activation energies are 30 kJ/mol (51%) too low on average. No molecule tested an oxidation, fluoride's attack on Si, or any bond of Si or Ge but Si–O, and nothing tested HfO₂, ZrO₂, a low-k film or any III–V compound but AlN. For metals, ωB97M-V's barriers are 15 kJ/mol (29%) too low on average for eight exchanges on dissolved Al and Ga. Against nine etch rates of metals' oxides they are 44 (54%) too low, and order only 8 of 14 clear pairs rightly. In our own tests, three new searches in place of the one, with an earlier and less thorough way of following them up, moved 102 barriers by 4 kJ/mol (6%) on average, 13 of them by over 10, and by at most 26. Converging and vibrating the structures again in a triple-zeta basis on every atom moved 21 smaller cases' barriers by 1.2 kJ/mol (1.4%) on average, and by at most 4. The forces leave out the grid's response. Adding it, on a finer grid, moved 34 structures' free energies by 0.3 kJ/mol on average (0.4% of a typical barrier), and by at most 3.", "separate_reactants": {"about": "The zero of every level is the cluster alone at 1 mol/L, and the etchant together with its waters at 13.8 mol/L, which is pure water's 55.3 shared among such clusters, each in the continuum. The cluster's form has OH(Y) and OH(Y)(Y) in place of the named form's O(Y)(Y) and OH₂(Y), since none was found that is clearly lower by ωB97M-V. Its metal has taken up no more water there, so the other levels include any that it then binds.", "cluster": {"centre": "Y6", "centre's_charge": 1.62, "centre's_neighbours": [{"atoms": "Y6–O5", "group": "OH(Y), which leaves", "length_ang": 2.226, "bond_order": 0.5, "charge": -0.84, "hydrogen_bonds_accepted": 0}, {"atoms": "Y6–O7", "group": "OH", "length_ang": 2.124, "bond_order": 0.77, "charge": -0.94, "hydrogen_bonds_accepted": 0, "angle_from_the_leaving_atom": 111}, {"atoms": "Y6–O8", "group": "OH₂", "length_ang": 2.311, "bond_order": 0.38, "charge": -0.75, "hydrogen_bonds_accepted": 0, "angle_from_the_leaving_atom": 98}, {"atoms": "Y6–O9", "group": "OH", "length_ang": 2.131, "bond_order": 0.74, "charge": -0.95, "hydrogen_bonds_accepted": 0, "angle_from_the_leaving_atom": 109}], "highest_filled_eV": -10.393, "lowest_empty_eV": 0.466, "imaginary_modes_counted_as_real_per_cm": ["24i"]}, "etchant_with_its_waters": {"molecules": "4 H₂O", "highest_filled_eV": -11.552}}, "mechanism": "hydrolysis, in which the metal's uptake of water isn't counted as a step of its own", "lowest_path_found": [{"point": "the reactants' complex", "molecules": "Y₂H₁₄O₁₀ + H₂O", "free_energy_at_25_C_kJ_per_mol": {"ωB97M-V": -73.3, "PBE0-D3(BJ)": -58.1, "r²SCAN-D4": -74.6, "LC-ωPBE-D3(BJ)": -66.5, "ωB97M-V in C-PCM": -122.8}, "energy_without_thermal_terms_by_ωB97M-V_kJ_per_mol": -135.0, "centre": "Y6", "centre's_charge": 1.37, "centre's_neighbours": [{"atoms": "Y6–O5", "group": "OH(Y), which leaves", "length_ang": 2.268, "bond_order": 0.46, "charge": -0.84, "hydrogen_bonds_accepted": 0}, {"atoms": "Y6–O8", "group": "OH", "length_ang": 2.122, "bond_order": 0.81, "charge": -0.91, "hydrogen_bonds_accepted": 0, "angle_from_the_leaving_atom": 102}, {"atoms": "Y6–O9", "group": "OH", "length_ang": 2.214, "bond_order": 0.57, "charge": -0.91, "hydrogen_bonds_accepted": 1, "angle_from_the_leaving_atom": 94}, {"atoms": "Y6–O11", "group": "OH₂", "length_ang": 2.414, "bond_order": 0.29, "charge": -0.75, "hydrogen_bonds_accepted": 0, "angle_from_the_leaving_atom": 92}, {"atoms": "Y6–O12", "group": "OH₂", "length_ang": 2.402, "bond_order": 0.31, "charge": -0.75, "hydrogen_bonds_accepted": 0, "angle_from_the_leaving_atom": 83}, {"atoms": "Y6–O13", "group": "OH₂", "length_ang": 2.437, "bond_order": 0.29, "charge": -0.7, "hydrogen_bonds_accepted": 0, "angle_from_the_leaving_atom": 165}]}, {"point": "saddle 1", "what": "Between the two ends of its descents, Y6–O5 breaks.", "unstable_mode_per_cm": "105i", "that_mode_mostly_changes": ["O5–Y6"], "free_energy_at_25_C_kJ_per_mol": {"ωB97M-V": -36.6, "PBE0-D3(BJ)": -23.1, "r²SCAN-D4": -44.4, "LC-ωPBE-D3(BJ)": -30.2, "ωB97M-V in C-PCM": -72.7}, "energy_without_thermal_terms_by_ωB97M-V_kJ_per_mol": -108.2, "centre": "Y6", "centre's_charge": 1.47, "centre's_neighbours": [{"atoms": "Y6–O5", "group": "OH(Y), which leaves", "length_ang": 3.123, "bond_order": 0.09, "charge": -0.88, "hydrogen_bonds_accepted": 1}, {"atoms": "Y6–Y2", "group": "Y(O)(O)(O)(O)(O)(O)", "length_ang": 3.994, "bond_order": 0, "charge": 1.42, "angle_from_the_leaving_atom": 34}, {"atoms": "Y6–O7", "group": "OH", "length_ang": 2.211, "bond_order": 0.56, "charge": -0.91, "hydrogen_bonds_accepted": 1, "angle_from_the_leaving_atom": 70}, {"atoms": "Y6–O8", "group": "OH", "length_ang": 2.138, "bond_order": 0.77, "charge": -0.93, "hydrogen_bonds_accepted": 0, "angle_from_the_leaving_atom": 146}, {"atoms": "Y6–O9", "group": "OH", "length_ang": 2.226, "bond_order": 0.53, "charge": -0.91, "hydrogen_bonds_accepted": 1, "angle_from_the_leaving_atom": 111}, {"atoms": "Y6–O12", "group": "OH₂", "length_ang": 2.385, "bond_order": 0.32, "charge": -0.75, "hydrogen_bonds_accepted": 0, "angle_from_the_leaving_atom": 76}, {"atoms": "Y6–O13", "group": "OH₂", "length_ang": 2.418, "bond_order": 0.29, "charge": -0.77, "hydrogen_bonds_accepted": 0, "angle_from_the_leaving_atom": 52}]}, {"point": "the products' complex", "molecules": "YH₉O₆ + YH₇O₅", "free_energy_at_25_C_kJ_per_mol": {"ωB97M-V": -45.7, "PBE0-D3(BJ)": -32.8, "r²SCAN-D4": -49.2, "LC-ωPBE-D3(BJ)": -40.4, "ωB97M-V in C-PCM": -82.2}, "energy_without_thermal_terms_by_ωB97M-V_kJ_per_mol": -106.5, "centre": "Y6", "centre's_charge": 1.53, "centre's_neighbours": [{"atoms": "Y6–O5", "group": "OH₂(Y), which leaves", "length_ang": 3.736, "bond_order": 0, "charge": -0.75, "hydrogen_bonds_accepted": 0}, {"atoms": "Y6–O4", "group": "OH₂", "length_ang": 2.404, "bond_order": 0.3, "charge": -0.74, "hydrogen_bonds_accepted": 0}, {"atoms": "Y6–O7", "group": "OH", "length_ang": 2.138, "bond_order": 0.77, "charge": -0.93, "hydrogen_bonds_accepted": 0}, {"atoms": "Y6–O8", "group": "OH", "length_ang": 2.203, "bond_order": 0.56, "charge": -0.91, "hydrogen_bonds_accepted": 1}, {"atoms": "Y6–O11", "group": "OH", "length_ang": 2.208, "bond_order": 0.55, "charge": -0.92, "hydrogen_bonds_accepted": 1}, {"atoms": "Y6–O13", "group": "OH₂", "length_ang": 2.404, "bond_order": 0.31, "charge": -0.74, "hydrogen_bonds_accepted": 0}], "imaginary_modes_counted_as_real_per_cm": ["17i"]}], "barrier": {"at_25_C_kJ_per_mol": {"ωB97M-V": 36.6, "PBE0-D3(BJ)": 35.0, "r²SCAN-D4": 30.2, "LC-ωPBE-D3(BJ)": 36.3, "ωB97M-V in C-PCM": 50.1}, "range_over_the_methods_kJ_per_mol": 19.9, "that_range_as_percent_of_ωB97M-V's_barrier": 54, "by_ωB97M-V_it_runs": "from the reactants' complex to saddle 1", "its_parts_by_ωB97M-V_kJ_per_mol": {"energy_in_a_vacuum": 44.9, "the_continuum": -18.1, "zero_point_energy": 2.1, "thermal_enthalpy": -6.0, "minus_T_times_entropy": 13.7}, "the_same_rise_by_the_structures'_B3LYP-D4_kJ_per_mol": 39.6}, "rates": [{"celsius": 25, "barrier_by_ωB97M-V_kJ_per_mol": 36.6, "log10_of_the_rate_per_second_in_pure_water": {"ωB97M-V": 6.4, "PBE0-D3(BJ)": 6.7, "r²SCAN-D4": 7.5, "LC-ωPBE-D3(BJ)": 6.4, "ωB97M-V in C-PCM": 4.0}}, {"celsius": 80, "barrier_by_ωB97M-V_kJ_per_mol": 38.6, "log10_of_the_rate_per_second_in_pure_water": {"ωB97M-V": 7.2, "PBE0-D3(BJ)": 7.4, "r²SCAN-D4": 8.1, "LC-ωPBE-D3(BJ)": 7.2, "ωB97M-V in C-PCM": 5.2}}, {"celsius": 160, "barrier_by_ωB97M-V_kJ_per_mol": 41.4, "log10_of_the_rate_per_second_in_pure_water": {"ωB97M-V": 8.0, "PBE0-D3(BJ)": 8.2, "r²SCAN-D4": 8.7, "LC-ωPBE-D3(BJ)": 8.0, "ωB97M-V in C-PCM": 6.3}}], "net_reaction": {"about": "That bond's reaction with the neutral reagent, between separate molecules in the continuum with no explicit water, each at 1 mol/L but for water, which is pure. The form of [OH][Y]([OH])(<-[OH2])[O][Y]([OH])([OH])<-[OH2] that is used has OH(Y) and OH(Y)(Y) in place of the named form's O(Y)(Y) and OH₂(Y), since none was found that is clearly lower by ωB97M-V. Against eight measured equilibria, ωB97M-V's net reactions are 28 kJ/mol (109%) too favourable for the four in which HF replaces a borate's OH, and 6 (47%) off on average for the rest.", "smiles": "O + [OH][Y]([OH])(<-[OH2])[O][Y]([OH])([OH])<-[OH2] >> [OH][Y]([OH])([OH])<-[OH2] + [OH][Y]([OH])([OH])<-[OH2]", "free_energy_at_25_C_kJ_per_mol": {"ωB97M-V": 42.3, "PBE0-D3(BJ)": 48.7, "r²SCAN-D4": 46.5, "LC-ωPBE-D3(BJ)": 46.8, "CCSD(T)": 42.8, "ωB97M-V in C-PCM": 52.4}, "energy_without_thermal_terms_by_ωB97M-V_kJ_per_mol": 69.0}, "starts_in_the_search": 10828, "series": ["M(OH)₂(H₂O)–OM(OH)₂(H₂O), in which what changes is the element M", "Y(OH)₂(H₂O)–OY(OH)₂(H₂O) with each etchant"], "structures_ang": {"the separate cluster": ["O 2.462 2.330 1.285", "Y 1.406 0.470 1.296", "O 2.403 -1.088 2.382", "O -0.642 0.693 2.077", "O 0.980 -0.240 -0.800", "Y -1.080 -0.512 -1.600", "O -1.293 -2.399 -2.552", "O -2.215 -0.353 0.407", "O -1.577 1.175 -2.803", "H 3.329 2.577 1.630", "H 3.303 -1.110 2.731", "H -1.615 0.081 1.150", "H -0.979 1.528 2.429", "H -1.569 -2.657 -3.440", "H -2.640 -1.133 0.794", "H 1.728 -0.575 -1.316", "H -2.001 1.212 -3.670"], "the reactants' complex": ["O 0.870 2.438 1.689", "Y 0.617 2.161 -0.707", "O 0.996 4.264 -1.010", "O -0.032 1.528 -2.742", "O -1.146 0.957 0.038", "Y -1.099 -1.309 -0.054", "O 0.774 0.213 3.140", "O -3.160 -1.773 -0.261", "O -0.855 -1.553 2.132", "O 2.415 0.887 -0.649", "O 1.314 -1.362 -0.012", "O -0.640 -0.922 -2.380", "O -0.624 -3.639 -0.588", "H 0.829 1.613 2.257", "H 0.492 5.068 -0.828", "H 0.495 1.704 -3.533", "H 0.517 0.370 4.060", "H 1.695 -1.646 0.832", "H -4.033 -2.164 -0.357", "H -1.611 -1.741 2.704", "H -1.552 1.292 0.851", "H 0.112 -0.475 2.785", "H -1.334 -1.185 -3.002", "H 1.636 2.943 2.002", "H 1.802 -0.498 -0.266", "H -0.399 0.058 -2.603", "H 2.974 0.786 -1.432", "H 0.231 -3.863 -0.991", "H -1.286 -4.155 -1.075"], "saddle 1": ["O 0.245 -1.876 -1.674", "Y 1.598 -0.522 -0.521", "O 0.614 1.038 -2.025", "O 2.842 -2.454 0.281", "O 0.440 -1.038 1.347", "Y -1.998 0.779 0.632", "O -0.568 1.879 1.910", "O -3.970 1.393 1.185", "O -1.564 2.045 -1.147", "O 3.518 -0.162 -1.489", "O 1.702 1.516 0.731", "O -2.041 -0.913 -1.048", "O -1.984 -1.220 1.993", "H 0.289 -2.825 -1.489", "H 0.428 0.682 -2.906", "H 3.810 -2.482 0.214", "H 2.622 -2.812 1.155", "H -0.752 2.789 2.179", "H -4.508 2.081 0.772", "H -0.266 1.476 -1.704", "H 0.829 -0.673 2.155", "H 4.404 -0.446 -1.233", "H -1.461 2.998 -1.016", "H 1.957 2.318 0.252", "H 0.823 1.732 1.216", "H -2.454 -0.623 -1.875", "H -1.140 -1.343 -1.320", "H -0.977 -1.340 1.788", "H -2.440 -1.997 1.636"], "the products' complex": ["O 0.283 -0.159 -2.134", "Y 1.346 -1.253 -0.478", "O 3.339 -0.790 -1.209", "O -0.218 2.305 -1.479", "O -0.635 -1.618 0.839", "Y -1.952 1.801 0.108", "O -3.496 3.279 0.162", "O -0.357 2.324 1.535", "O 1.513 0.629 1.017", "O 1.105 -3.303 -1.170", "O -2.566 0.031 1.276", "O 2.445 -2.252 1.512", "O -2.238 0.257 -1.711", "H 0.549 -0.324 -3.049", "H 4.205 -1.050 -0.871", "H 0.127 1.408 -1.808", "H 0.544 2.774 -1.108", "H -3.656 3.992 0.793", "H -0.558 2.317 2.481", "H 0.778 1.307 1.248", "H -2.739 -0.542 -1.485", "H 1.776 -3.889 -1.543", "H 2.336 1.135 0.954", "H -1.414 -0.981 1.039", "H -2.727 0.125 2.225", "H 2.298 -1.788 2.352", "H 2.231 -3.181 1.693", "H -1.303 -0.049 -1.969", "H -1.017 -2.505 0.779"]}, "run_times": ["search by a learned potential (OrbMol-v2) plus a model of solvation (29 atoms): 895 s on 32 vCPUs (AMD EPYC).", "convergence of saddles, with the descents to their ends, by B3LYP-D4 in C-PCM water, in PySCF, 2 runs (29 atoms): 840 to 1,132 s each on 16 vCPUs (AMD EPYC, Intel Xeon).", "relaxation of the lowest candidates by B3LYP-D4 in C-PCM water, in PySCF, 4 runs (29 atoms): 307 to 1,380 s each on 16 vCPUs (AMD EPYC, Intel Xeon).", "search by a learned potential (OrbMol-v2) plus a model of solvation, 7 runs (12 to 29 atoms): 95 to 1,010 s each on 16 vCPUs (AMD EPYC, Intel Xeon).", "vibrations by B3LYP-D4 in C-PCM water, in PySCF, 3 runs (29 atoms): 883 to 1,426 s each on 32 vCPUs (AMD EPYC, Intel Xeon).", "def2-TZVPD single points in PySCF, in four functionals in SMD water, and in ωB97M-V also in C-PCM and a vacuum, 4 runs (29 atoms): 880 to 2,008 s each on 8 vCPUs (AMD EPYC, Intel Xeon).", "relaxation of the lowest candidates by B3LYP-D4 in C-PCM water, in PySCF, 2 runs (17 atoms): 325 to 473 s each on 8 vCPUs (AMD EPYC, Intel Xeon).", "vibrations by B3LYP-D4 in C-PCM water, in PySCF, 2 runs (17 atoms): 395 to 551 s each on 16 vCPUs (AMD EPYC).", "def2-TZVPD single points in PySCF, in four functionals in SMD water, and in ωB97M-V also in C-PCM and a vacuum, 5 runs (3 to 17 atoms): 18 to 575 s each on 4 vCPUs (AMD EPYC).", "relaxation of the lowest candidates by B3LYP-D4 in C-PCM water, in PySCF, 3 runs (3 to 12 atoms): 17 to 149 s each on 4 vCPUs (AMD EPYC).", "vibrations by B3LYP-D4 in C-PCM water, in PySCF, 3 runs (3 to 12 atoms): 7 to 235 s each on 4 vCPUs (AMD EPYC, Intel Xeon).", "search by a learned potential (OrbMol-v2) plus a model of solvation, 2 runs (3 to 10 atoms): 10 to 288 s each on 4 vCPUs (AMD EPYC)."]}